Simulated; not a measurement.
{"formula": "HgMn3O7", "space_group": "R-3", "property": "relaxed structure and formation energy", "method": {"name": "r²SCAN+U (U = 1.7 eV on Mn)", "program": "dft", "known_error": "On oxides and halides with a U in our tests, it missed measured formation enthalpies by 0.03 eV per atom and volumes by 1% on average. Its competing phases and elements may have used any of our builds. Put on one zero, their energies agreed within 0.13 meV per atom in nine of ten, but about one magnetic run in fifty ended in another state."}, "notes": ["A learned potential took the relaxation's first steps, and DFT finished it. No distortion of lower symmetry was looked for, except any that an order of spins or orbitals brings, so the crystal may be unstable against one.", "The values with spin–orbit coupling rest on a further run, with no atom moved and the spins started along c. All the others leave it out.", "The hull is built from a list of measured and predicted phases of these elements, in the same method. Most of those were relaxed by a learned potential and then loosely by DFT, which in a few left the potential's cell as it was.", "The energies of the metals with a U, and of O₂, F₂ and Cl₂, each have a shift that is fitted to measured formation enthalpies.", "A label such as O1 counts that element's sites, in the structure's order.", "The formation energy is relative to solid Hg, Mn's fitted energy and O₂'s fitted energy.", "Our list of phases has no other structure of this formula, so none was compared.", "In our tests on oxides, the gap in r²SCAN with a U missed measured ones by 0.5 eV on average, and was about as often too wide as too narrow.", "r²SCAN+U can choose the wrong magnetic order, or give one to a crystal that really has none."], "caution": "Some of these results are doubtful; see the notes after them.", "structure": {"cell": {"a": 7.576, "c": 16.209}, "sites": [["Hg", "6c", 0, 0, 0.1447], ["Mn", "18f", 0.0493, 0.2458, 0.664], ["O", "6c", 0, 0, 0.2761], ["O", "18f", 0.0441, 0.2403, 0.3934], ["O", "18f", 0.058, 0.266, 0.936]], "relaxed_in": "r²SCAN+U (U = 1.7 eV on Mn)", "before_relaxation": {"source": "a guess, made by putting other elements into another crystal's structure, and relaxing or resizing it with learned potentials", "space_group": "R-3", "cell": {"a": 7.565, "c": 16.171}, "sites": [["Hg", "6c", 0, 0, 0.1456], ["Mn", "18f", 0.049, 0.2459, 0.6637], ["O", "6c", 0, 0, 0.277], ["O", "18f", 0.044, 0.2405, 0.3937], ["O", "18f", 0.0585, 0.267, 0.9359]]}}, "values": {"formation_energy_eV_per_atom": -1.568, "energy_above_hull_meV_per_atom": 24, "band_gap_eV": 1.73, "gap_is_direct": false, "least_direct_gap_eV": 1.77, "density_g_per_cm3": 5.9, "volume_Å3_per_atom": 12.21, "magnetic_order": "ferromagnetic", "kind_of_order_is_decided_in_this_method": false, "net_moment_μB_per_formula_unit": 9.0, "formation_energy_with_spin_orbit_eV_per_atom": -1.566, "band_gap_with_spin_orbit_eV": 1.72, "dimensions_of_bonding": 3, "is_polar": false, "nearest_neighbours_Å": {"Mn–O": 1.84, "Hg–O": 2.13}, "neighbours": {"Hg": "4 O (1 at 2.13 and 3 at 2.25 Å) [HgO₄, with angles of 90 and 125°]", "Mn": "6 O at 1.84 to 1.96 Å [MnO₆ octahedron, angles 81 to 100°]", "O1": "3 Mn at 1.96 Å and 1 Hg at 2.13 Å", "O2": "3 Mn (1 at 1.90, 1 at 1.91 and 1 at 1.95 Å)", "O3": "2 Mn at 1.84 and 1.86 Å (99° apart) and 1 Hg at 2.25 Å"}, "shortest_distances_of_other_pairs_Å": {"Mn–Mn": 2.82, "Hg–Mn": 3.54}, "lowest_mixture_of_other_formulas": [{"formula": "Hg2Mn3O8", "space_group": "C2/m", "share_of_atoms": 0.591, "formation_energy_eV_per_atom": -1.423, "structure_is_by_analogy": true}, {"formula": "MnO2", "space_group": "P4_2/mnm", "share_of_atoms": 0.409, "formation_energy_eV_per_atom": -1.836, "structure_is_from": "the Materials Project"}], "energy_above_that_mixture_meV_per_atom": 24}, "notes_on_the_results": {"notes": ["Another state ties with parallel spins, which are shown by convention.", "Through its 4 O, Hg shares corners with 9 Mn. Through its 6 O, Mn shares edges with 5 Mn, and corners with 3 Hg.", "The relaxed crystal is itself among the listed phases, one built by analogy with a form of ZnMn₃O₇.", "The magnetic order is undecided, since the lowest states are too close to rank with confidence.", "The gap depends on the order: in r²SCAN+U and on the same k-points, another state, with opposed spins and no net moment, has a gap that is 0.19 eV wider.", "Occupations of the d shells' natural orbitals, out of 1 for each spin, with U = 1.7 eV on Mn: Mn, majority 0.99 × 3, 0.50 × 2 and minority 0.33, 0.31, 0.15, 0.11 × 2.", "The band gap is indirect, from a point near k = (0.35, 0.11, 0.92) to a point near k = (0.3, 0.13, 0.07). At their nearest, the two edges' k-points lie 0.29 Å⁻¹ apart. Both edges of the gap belong to the majority spin. The least direct gap within one spin lies at a point near k = (0.36, 0.07, 0.18). Here k is in the reciprocal axes of the conventional cell."]}, "run_times": {"relaxation_and_ground_state": ["The learned potential PET-OMat, first guess at the structure, which DFT may not use (22 atoms): 10 s on 4 vCPUs (AMD EPYC).", "r²SCAN+U single point, 4 runs (22 atoms, 50 k-points): from 19 s (light settings) to 38 s (spin-polarised, light settings) on 4 vCPUs (Intel Xeon), summing to 2.0 min.", "r²SCAN+U single point, 15 runs (spin-polarised): from 7 s (44 atoms, 25 k-points, light settings) to 62 s (88 atoms, 16 k-points, light settings) on 16 vCPUs (Intel Xeon), summing to 5.7 min.", "r²SCAN+U relaxation (22 atoms, 50 k-points, spin-polarised, 7 steps): 13 s on 16 vCPUs (Intel Xeon).", "r²SCAN+U single point with band energies, 4 runs (22 atoms, spin-polarised): from 8 s (3×3×3 k-mesh, bands at 17 k-points) to 46 s (162 k-points, bands at 44 k-points) on 16 vCPUs (Intel Xeon), summing to 91 s.", "r²SCAN+U+SOC single point with band energies (22 atoms, 3×3×3 k-mesh, bands at 17 k-points): 29 s on 16 vCPUs (Intel Xeon).", "Together these used 2.2 vCPU-hours."]}}